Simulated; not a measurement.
{"formula": "KAcPdO3", "space_group": "C2/m", "property": "relaxed structure and formation energy", "method": {"name": "r²SCAN", "program": "dft", "known_error": "On oxides and halides in our tests, it missed measured formation enthalpies by 0.07 eV per atom and volumes by 1% on average."}, "notes": ["A learned potential took the relaxation's first steps, and DFT finished it. No distortion of lower symmetry was looked for, except any that an order of spins or orbitals brings, so the crystal may be unstable against one.", "The values with spin–orbit coupling rest on a further run, with no atom moved. All the others leave it out.", "The hull is built from a list of measured and predicted phases of these elements, in the same method. Most of those were relaxed by a learned potential and then loosely by DFT, which in a few left the potential's cell as it was.", "In our tests the cohesive energies of 22 transition metals missed by 0.4 eV per atom on average, and a compound carries its elements' errors in proportion.", "A label such as O1 counts that element's sites, in the structure's order.", "The formation energy is relative to bcc K, fcc Pd (ferromagnetic in r²SCAN, unlike the real metal; the moments lower that metal by about 10 meV per Pd atom), fcc Ac and O₂ molecules.", "Our list of phases has no other structure of this formula, so none was compared.", "Actinium has no stable isotope, so this crystal is radioactive."], "caution": "Some of these results are doubtful; see the notes after them.", "values": {"formation_energy_eV_per_atom": -2.143, "energy_above_hull_meV_per_atom": 0, "cohesive_energy_eV_per_atom": 4.98, "band_gap_eV": 0.54, "gap_is_direct": false, "least_direct_gap_eV": 1.08, "density_g_per_cm3": 6.91, "volume_Å3_per_atom": 16.84, "magnetic_order": "none", "formation_energy_with_spin_orbit_eV_per_atom": -2.143, "band_gap_with_spin_orbit_eV": 0.55, "least_direct_gap_with_spin_orbit_eV": 1.08, "dimensions_of_bonding": 3, "is_polar": false, "nearest_neighbours_Å": {"Pd–O": 2.03, "Ac–O": 2.5, "K–O": 2.81}, "neighbours": {"K": "7 O at 2.81 to 2.95 Å", "Pd": "4 O (2 at 2.03, 1 at 2.05 and 1 at 2.07 Å) [PdO₄ square]", "Ac": "7 O at 2.50 to 2.70 Å", "O1": "2 Pd at 2.03 Å (167° apart), 2 Ac at 2.52 and 2.55 Å and 2 K at 2.87 and 2.91 Å", "O2": "1 Pd at 2.07 Å, 3 Ac (1 at 2.50 and 2 at 2.70 Å) and 2 K at 2.95 Å", "O3": "1 Pd at 2.05 Å, 2 Ac at 2.56 Å and 3 K (1 at 2.81 and 2 at 2.89 Å)"}, "shortest_distances_of_other_pairs_Å": {"Pd–Ac": 3.35, "K–Pd": 3.37, "Pd–Pd": 3.58, "K–Ac": 3.65, "K–K": 3.69, "Ac–Ac": 3.94}, "lowest_mixture_of_other_formulas": [{"formula": "K2PdO2", "space_group": "Immm", "share_of_atoms": 0.417, "formation_energy_eV_per_atom": -1.188, "structure_is_from": "the Materials Project"}, {"formula": "Ac4PdO7", "space_group": "C2/m", "share_of_atoms": 0.333, "formation_energy_eV_per_atom": -3.139, "structure_is_from": "Alexandria"}, {"formula": "Ac2Pd2O5", "space_group": "P4_2/m", "share_of_atoms": 0.25, "formation_energy_eV_per_atom": -2.362, "structure_is_by_analogy": true}], "energy_above_that_mixture_meV_per_atom": -11}, "structure": {"cell": {"a": 13.8, "b": 4.041, "c": 7.56, "beta": 106.54}, "sites": [["K", "4i", 0.1392, 0, 0.0664], ["Pd", "4i", 0.494, 0, 0.7332], ["Ac", "4i", 0.1507, 0, 0.5898], ["O", "4i", 0.0065, 0, 0.2976], ["O", "4i", 0.3375, 0, 0.6395], ["O", "4i", 0.3511, 0, 0.2023]], "relaxed_in": "r²SCAN", "before_relaxation": {"source": "a calculated one from the Alexandria database", "space_group": "C2/m", "cell": {"a": 13.885, "b": 4.069, "c": 7.723, "beta": 106.02}, "sites": [["K", "4i", 0.1408, 0, 0.0656], ["Pd", "4i", 0.4934, 0, 0.7311], ["Ac", "4i", 0.1503, 0, 0.5871], ["O", "4i", 0.007, 0, 0.3049], ["O", "4i", 0.336, 0, 0.6381], ["O", "4i", 0.3508, 0, 0.2077]]}}, "notes_on_the_results": {"notes": ["With a gap as narrow as this crystal's, r²SCAN can put the wrong valley lowest, as it does in Ge.", "Through its 4 O, Pd shares edges with 4 Ac, and corners with 2 Pd (Pd–O–Pd 167°) and 1 Ac. Through its 7 O, Ac shares edges with 4 Pd and 5 Ac, and a corner with 1 Pd. That count leaves out K.", "The relaxed crystal is itself among the listed phases, one from Alexandria.", "No moments survive from a start with parallel spins.", "The band gap is indirect, from a point near k = (0, 0.48, 0) to the zone-boundary point k = (1, 0, 0). The least direct gap lies at the zone-boundary point k = (1, 0, 0). Here k is in the reciprocal axes of the conventional cell.", "In our tests on compounds of Rh, Ir, Pd, Pt or Au with oxygen or a halogen, so narrow a gap in r²SCAN was typically 45 to 65% narrower than HSE06's, which may itself be too wide."]}, "run_times": {"relaxation_and_ground_state": ["The learned potential PET-MAD, first guess at the structure, which DFT may not use (12 atoms): 12 s on 4 vCPUs (AMD EPYC).", "r²SCAN single point, 3 runs (12 atoms): from 25 s (72 k-points) to 62 s (60 k-points, spin-polarised) on 4 vCPUs (Intel Xeon), summing to 2.4 min.", "r²SCAN single point (12 atoms, 288 k-points): 12 s on 16 vCPUs (AMD EPYC).", "r²SCAN relaxation (12 atoms, 108 k-points, 8 steps): 75 s on 16 vCPUs (Intel Xeon).", "r²SCAN single point with band energies (12 atoms, 108 k-points, bands at 174 k-points): 14 s on 16 vCPUs (AMD EPYC).", "r²SCAN single point with band energies (12 atoms, 108 k-points, bands at 37 k-points): 48 s on 4 vCPUs (Intel Xeon).", "r²SCAN+SOC single point with band energies (12 atoms, 72 k-points, bands at 11 k-points): 29 s on 16 vCPUs (AMD EPYC).", "Together these used 48 vCPU-minutes."]}}